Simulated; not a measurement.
{"formula": "Ge3Ir2S3", "space_group": "R-3", "property": "point defect", "of": {"defect": "S vacancy", "site": ["S", "18f", 0.0251, 0.1881, 0.8348]}, "method": {"name": "r²SCAN supercell at one k-point, searched from several starting structures in PBEsol, corrected for its size, and set against HSE06's band edges", "program": "VASP 6.6.1, with our DFT code for the band edges and the permittivity, and pydefect 0.10.1 for the correction", "known_error": "Seven anion vacancies' levels were 0.6 eV from measured ones on average; formation energies were 0.5 eV off for Schottky and Frenkel pairs, nearly all in halides, and a like calculation of neutral oxygen vacancies was 0.8 eV off."}, "notes": ["This method has missed carriers that trap themselves on low-spin Co in its oxides, so it may miss one on Ir here, and a level near a band edge may in truth be deeper.", "Each charge's spin was chosen at a k-point that splits degenerate levels, and in PBEsol unless another came close there, so a higher one may be the true one.", "The remaining notes are on the crystal's structure and ground state.", "The gap in r²SCAN is typically 20 to 30% too narrow, by our tests."], "caution": "Some of these results are doubtful; see the notes after them.", "values": {"host_band_gap_eV": 1.59, "stable_charges": [0, -1], "further_charges_may_be_stable": true, "transition_levels": [{"charges": "0/-1", "above_valence_band_eV": 1.27, "below_conduction_band_eV": 0.32}], "formation_energy_with_fermi_level_at_valence_band_top_eV": {"+2": 2.66, "+1": 2.56, "0": 2.48, "-1": 3.75}, "formation_energy_with_fermi_level_in_mid_gap_eV": 2.48, "growth_for_these_energies": {"favours_the_defect": "most", "chemical_potentials_from_elements_at_0_K_eV": {"S": -1.04}, "in_equilibrium_with": ["elemental Ge", "solid Ir₄Ge₅ from the Materials Project"]}, "opposite_growth": {"chemical_potentials_from_elements_at_0_K_eV": {"S": -0.29}, "in_equilibrium_with": ["solid GeS₂ from the Materials Project", "solid IrS₂ from the Materials Project"], "adds_to_formation_energy_eV": 0.75}, "unpaired_electrons": {"0": 0, "-1": 1}}, "structure": {"cell": {"a": 11.768, "c": 14.482}, "sites": [["Ge", "18f", 0.0168, 0.1781, 0.3399], ["Ge", "18f", 0.0588, 0.6, 0.6027], ["Ir", "6c", 0, 0, 0.2482], ["Ir", "18f", 0.0004, 0.4987, 0.7528], ["S", "18f", 0.0251, 0.1881, 0.8348], ["S", "18f", 0.0508, 0.596, 0.0958]], "relaxed_in": "r²SCAN", "starting_structure": "a calculated one from the Open Quantum Materials Database"}, "ground_state": {"method": "r²SCAN", "program": "our DFT code", "energy_above_hull_meV_per_atom": 0, "magnetic_order": "none"}, "notes_on_the_results": {"notes": ["Charges from +2 to −4 were calculated, in a supercell of 64 atoms whose images lie 11.8 Å apart. There, at one mean-value k-point, away from Γ, VASP relaxed 24 defect structures with PBEsol, and then, with r²SCAN, the best at each charge that the defect held. A relaxation stops, often at its first step in the second functional, once it is predicted to gain under 4 meV more in the first or 8 meV in the second, and that gain is counted. One that runs out of steps may have up to 50 meV left. The size correction (after Kumagai and Oba) uses a static permittivity of 16.6 to 17.0 by axis. Of two sites it is on the one that is lowest at a charge of 0, by 0.23 eV in PBEsol. Its other charges were started only there, and on another site its levels may differ.", "Aligned by the mean electrostatic potential, HSE06's valence-band top lies 0.20 eV below r²SCAN's, and its conduction-band bottom 0.20 eV above r²SCAN's, whose gap is 1.19 eV with the supercell's settings. These values leave out spin–orbit coupling, which hardly changes the ground state's gap. Unless it is said below, a deep level stays put while those edges move, so its depth changes by that edge's shift.", "No positive state was found to be stable in the gap (though the crossing (+1/0) lies only 0.08 eV inside the valence band). At a charge of −1 and −2 the electron has a wide orbital made of the band's own states, so that electron's energy is counted from the conduction-band bottom, and moves with it from r²SCAN to HSE06. It isn't clear whether one of its orbitals shifts with a band edge from r²SCAN to HSE06, which leaves its level (−1/−2) unsettled.", "At a charge of 0, its 2 nearest Ge (at first 2.37 to 2.57 Å away) move by up to 0.3 Å outwards and 0.4 Å inwards, and its 2 nearest Ir (at first 2.40 to 2.43 Å away) move by under 0.05 Å on average. At a charge of −1, with one unpaired electron and 56% of the atoms' spin on four Ir and two Ge, its 2 nearest Ge (at first 2.37 to 2.57 Å away) move by up to 0.2 Å outwards and 0.4 Å inwards, and its 2 nearest Ir (at first 2.40 to 2.43 Å away) move by under 0.05 Å on average. At a charge of −2, with two unpaired electrons and 61% of the atoms' spin on two Ge and five Ir, its 2 nearest Ge (at first 2.37 to 2.57 Å away) move by up to 0.4 Å inwards, and its 2 nearest Ir (at first 2.40 to 2.43 Å away) move about 0.05 Å outwards.", "At a charge of +2 it or the atoms near it can rearrange, but the best such structure that was found misses being stable by 0.18 eV where it comes nearest: its 2 nearest Ge (at first 2.37 to 2.57 Å away) move about 0.3 Å outwards, and its 2 nearest Ir (at first 2.40 to 2.43 Å away) move about 0.1 Å outwards.", "The following capture's numbers are only for information, and aren't settled, since a carrier has a wide orbital, which so small a cell confines. At a charge of −1 the defect can capture a hole from the valence-band top, which frees 1.27 eV. The atoms then move, by 0.9 amu^½ Å in mass-weighted distance, and give 0.07 eV to phonons, so the emission peaks at 1.19 eV. Of that relaxation, 0.03 eV is the correction for the cell's size, mostly for the ions' polarisation beyond it. The motion and its forces are only those within the cell. They relax too little within the cell for the phonons' energy to be told from noise, but by a classical estimate the band is 0.15 eV wide at half its height at 300 K. As it came, that energy is 25 meV, for a Huang–Rhys factor of 2.9, which is only for information. The two states' parabolas cross 4.9 eV up, which is the classical barrier to capture without light. Any error in HSE06's gap passes into these energies.", "The energy at a charge of −2 turns on whether one of its orbitals shifts with a band edge from r²SCAN to HSE06, so neither that nor its levels are settled. Whether a charge more negative than −1 is stable isn't known, since that turns on an energy that this method can't give.", "These numbers aren't settled, and are only for information. With the Fermi level at the valence-band top, the formation energy came out at 5.03 eV at a charge of −2, 6.67 eV at −3 and 8.50 eV at −4. Counted from the valence-band top, the runs put the level (−1/−2) at 1.28 eV."]}, "run_times": {"this_property": ["Our DFT code, HSE06 single point with band energies (32 atoms, 32 k-points, bands at 1 k-point): 3.4 min on 32 vCPUs (AMD EPYC).", "Our DFT code, r²SCAN single point with band energies (32 atoms, 32 k-points, bands at 4 k-points): 11 s on 16 vCPUs (AMD EPYC).", "Our DFT code, r²SCAN DFPT Γ-point phonons, permittivity and Born charges with their ground state (32 atoms, 54 k-points, further k-points of its own for the field's response): 12 s on one H100 GPU.", "pydefect, finite-size charge corrections, 30 runs: 2 to 3 s each on 4 vCPUs, summing to 68 s.", "Its runs, timed or not, include those on the perfect crystal, and any on an element, but not those behind its hull of competing phases."]}}